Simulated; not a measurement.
{"film": "amorphous Ga–Zn oxide (Ga:Zn = 1:2)", "defect": "a proton", "series": "Protons in whole cells of amorphous In–Ga–Zn oxides, from film to film", "method": "Plane-wave PAW DFT in our DFT code, at the one k-point (¼, ¼, ¼) and at the film's own fixed lattice. r²SCAN found the structures, with the middle of a smooth cutoff at 330 eV in the searches and then at 540 eV. HSE06, DD-PBE0 and HISS are single points at those structures, at 510 eV. DD-PBE0 has 1/ε∞ = 0.302 of exact exchange, by the film's calculated ε∞, and HISS is a double range-separated hybrid. An even number of electrons was relaxed without spin, and then tested for a lower magnetic state in r²SCAN, but not in the hybrids. \"HSE06, relaxed\" has each structure converged again in HSE06. The search alone was at the k-point (½, ½, ½). A site is named by the metals about its O in the perfect film. The proton was relaxed from three starts on every O, and from more on the lower ones, with no anneal of the film. The hydride was relaxed in holes throughout the cell, and again about the lowest. A minimum or a hop wasn't kept if its atoms that move over 0.5 Å are 20 or more, and form a chain across the cell, and so join their own images. A glass can relax for good when it's disturbed. So at low or limiting minima the defect was undone and the film relaxed, and any gain of over 0.05 eV was added back there, and at each minimum that is nearer to that film than to the first. That test can miss a gain, so a low site may still owe some of its depth to one. It can also find a gain that a form hadn't taken, which puts that form too high. At −1, H was also searched throughout the cell as a hydroxyl beside two electrons that metals trap, mostly by drawing two metals together as the O between them made way. That search was at (¼, ¼, ¼), and passed over any form whose undoing left the glass itself lower. Each such form has its own correction for images. It had no hops, so how fast it arises is unknown. Hops between those minima were then tried in rounds, the likeliest to carry the flow first, by nudged elastic bands or from guessed saddles, and each saddle was converged and relaxed down both sides. It gets the lesser of their gains, and lies no lower than either. A converged elastic band also joins its own ends, at its top, and a low one that failed to was run longer, with twice the images. A band can step over a narrow saddle or a gain, or pass through a minimum or a hop that spans the cell, and so may join its ends too low. The search paired only minima whose O lie within 3.5 Å in the perfect film, and tried at most two hops between two O. But the film can shift two O together, so a last stage also allowed pairs whose O lie further apart, and any hop that was guessed to be low. It tried those that were likely to lower the way across, in up to six rounds. The long-range barrier is the top of the lowest way that was found from a site to its own periodic image, over the cell's lowest site, without the zero-point energy. The diffusivity D is that of one defect in equilibrium on the whole periodic network, as the mean of three axes. The search aims at the lowest way in any direction, so D is often that of one channel, which repeats from cell to cell. Rates are from harmonic transition-state theory with quantum modes and no thermal expansion, times Skodje and Truhlar's tunnelling factor for a parabolic barrier. A prefactor is one saddle's rate divided by exp(−barrier/kT), so it includes the zero-point energy, which the barrier leaves out. Every method's rate has r²SCAN's prefactor, in which any other mode within 15 cm⁻¹ of zero counts as 15. The modes are the whole cell's, at the search's settings. A site's share of the time includes its vibrations' free energy, and a rate from the lowest site counts only for that site's share. Only the sites and saddles that matter most were converged at 540 eV, and have their own hybrids and modes. The rest keep the search's energies, moved as those moved on average, though a hybrid can reorder them by a few tenths of an eV. A linear fit of ours, of the hybrids' energies to interatomic distances, then picked any further minima of charge +1 that a hybrid might put under the lowest, and up to three of those were converged too. One was passed over if it lay in another relaxed film, or if its own or a neighbour's undoing showed a gain in r²SCAN, or by that fit one of over half its depth in a hybrid. No value is the fit's. It also picked saddles to converge, where their assumed heights made a hybrid's way across seem too low or too high. A step's free energy is never taken as lower than that of either end. Where unconverged minima more than halved D in that way, the weightiest were converged too. A missed hop would make D too low, and a missed deeper site too high. A real film also has rarer and deeper sites than one cell, and other defects that trap, so fewer defects should move more slowly there. A formation energy has the Fermi level at the same method's conduction edge, with the atoms at rest, counts O from ½O₂ and H from ½H₂, and has Kumagai and Oba's correction for a charge's images, as the mean over the cell's converged structures at that charge. The level is the Fermi level at which the lowest forms that were found at the two charges tie, wherever they lie in the cell. It's counted from that edge, so one in the gap is negative. D at the edge is for the Fermi level at the conduction edge, if the proton freely becomes the cell's lowest hydride or, where that was searched, its lowest hydroxyl beside two trapped electrons, which are assumed not to move. It counts H's own three modes in each. A hydride can in fact hop, which may raise it by several decades where the (+1/−1) level is in the gap, while a lower form at −1 would lower it. In, Ga and Zn count as bonded to O within 2.65, 2.35 and 2.5 Å, and to H within 2.45, 2.2 and 2.25. A bond to O is broken or made if it passes that by 0.15 Å on both sides.", "film's_making": "The film is modelled by 7 cubic, periodic and stoichiometric cells of 156 atoms, with no surface and no hydrogen of their own. A learned potential cooled each from a melt, at 30 K/ps from 1,900 to 700 K, at no pressure. Most compositions were cooled more slowly, but those like this one then tend to crystallise. 1 more of this film's cells was dropped for beginning to crystallise. r²SCAN relaxed the cells to zero pressure, though a cube keeps a shear stress of about 1 GPa, and aged them: it put a vacancy (neutral, and +2) or a proton at each O, or a hydride beside each metal atom, relaxed, undid that and relaxed again, and kept any form that was over 0.04 eV lower with no O–O or metal–metal bond. A wider search can still find lower ones. A sputtered or ALD film isn't made so, and its structure may differ.", "known_errors": "In six cells of different compositions, r²SCAN's search went on with more starts at every O and about 70% more hops, but within its limits on which minima it pairs. An anneal by a learned potential, of 32 ps at up to 900 K, then led to a deeper site in two, by 0.12 and 0.18 eV (9 and 15% of the barrier, and about a decade in D), or in all six, by up to 0.5, if changes that span the cell count. In 14 cells the lowest site and the two weightiest saddles were converged again in a cell eight times as large, in r²SCAN at the lower cutoff and with no new search. The heights of 27 saddles moved by 0.12 eV (root mean square; 9% of the mean barrier), and by up to 0.3, while 1 didn't converge. None of those cells was of lowered density. Some of a site's depth in a hybrid may be a gain of the film's that r²SCAN lacks. The remaining tests were of single hops in such films. At the full cutoff and with opposite finite differences, 12 hops' r²SCAN prefactors moved by 0.08 of a decade (root mean square; 20%), but the harmonic approximation itself wasn't tested. At the same structures, 31 r²SCAN barriers differed in VASP by 0.05 eV (root mean square; 6%). Against the RPA at the same structures, 36 barriers of defects with H were on average 12% lower in r²SCAN, and 7 to 8% in HSE06 and DD-PBE0, while HISS's scattered by 12%. For 24 of bare vacancies, the root mean square difference was 5% in HSE06 and DD-PBE0, 10% in r²SCAN and 14% in HISS.", "lab_check": "For H⁺ in crystalline In₂O₃, HSE06's diffusivity at 450 °C was 6 times the measured one, within our bar of 30 times, but its activation energy was 44% (0.21 eV) too high, which misses our bar of 25%. In amorphous InGaZnO₄, HSE06's diffusivity (a geometric mean of eight cells) was off from four measured ones by a factor of 12 (from the logarithms' root mean square), within the bar of 30, being about 12 times too low at 100 °C and 19 times too high at 400. Its activation energy was 54% (0.44 eV) over the slope through those four, which misses the bar of 25%, and the other methods' were 46 to 68% over. The search was widened after the first comparison, in which HSE06 had a factor of 14 and 61%. Models of films' anneals and transistors' drift that were built on like calculations have missed their tests against measurements.", "cell": {"name": "cell 6", "atoms": "Ga24 Zn48 O84", "side_Å": 12.54, "film's_density_g/cm³": 5.14, "defects_per_cm³": "5e+20"}, "search": "384 relaxations and 469 tried hops (19 of them in the last stage) gave 378 minima and 399 saddles that were kept. The main ones are given.", "lowest_sites": [{"site": "O 100 (GaZn2)", "hydrogen": [{"nearest_O_Å": 0.992, "next_O_Å": 1.67, "between_those_O_Å": 2.65, "nearest_O's_metals": "Ga at 1.88 Å (4 O), Zn at 1.96 Å (4 O)", "Bader_charge_e": 0.62}], "film's_change": {"furthest_move": "Zn by 0.95 Å", "move_over_0.5_Å": "1 Zn and 2 O", "bonds_broken": "1 Zn–O", "bonds_made": "1 Zn–O"}, "over_the_lowest_eV": {"r²SCAN": 0.0, "HSE06": 0.0, "DD-PBE0": 0.0, "HISS": 0.01, "HSE06, relaxed": 0.0}, "share_of_the_defect's_time_in_r²SCAN": {"100 °C": "85%", "400 °C": "63%"}}, {"site": "O 144 (Zn4)", "hydrogen": [{"nearest_O_Å": 0.999, "next_O_Å": 1.59, "between_those_O_Å": 2.59, "nearest_O's_metals": "Zn at 1.98 Å (4 O), Zn at 2.00 Å (4 O), Zn at 2.07 Å (4 O)", "Bader_charge_e": 0.63}], "film's_change": {"furthest_move": "Zn by 0.88 Å", "move_over_0.5_Å": "1 Zn", "bonds_broken": "1 Zn–O", "bonds_made": "2 Zn–O"}, "over_the_lowest_eV": {"r²SCAN": 0.05, "HSE06": 0.04, "DD-PBE0": 0.02, "HISS": 0.0, "HSE06, relaxed": 0.04}, "share_of_the_defect's_time_in_r²SCAN": {"100 °C": "14%", "400 °C": "20%"}}], "lowest_way_across_in_r²SCAN": {"steps": 19, "sites": "O 117 (Ga2Zn), O 148 (GaZn2), O 122 (Zn3), O 78 (Zn4), O 100 (GaZn2), O 144 (Zn4), O 138 (GaZn2), O 143 (Ga2Zn2), O 137 (Zn4), O 76 (GaZn2), O 117 (Ga2Zn)"}, "long-range_barrier_eV": {"r²SCAN": 1.08, "HSE06": 1.19, "DD-PBE0": 1.24, "HISS": 1.33, "HSE06, relaxed": 1.19}, "its_range_across_methods": {"eV": 0.25, "percent_of_their_mean": 21}, "that_barrier_plus_the_lowest_site's_formation_energy_eV": {"r²SCAN": 0.31, "HSE06": 0.64, "DD-PBE0": 1.17, "HISS": 1.07, "HSE06, relaxed": 0.66}, "level_(+1/−1)_between_the_lowest_forms,_with_H⁻_alone_at_−1,_from_the_conduction_edge_eV": {"r²SCAN": 0.4, "HSE06": 0.18, "DD-PBE0": -0.31, "HISS": -0.12, "HSE06, relaxed": 0.17}, "that_level_with_the_lower_of_H⁻_and_a_hydroxyl_beside_two_trapped_electrons_eV": {"r²SCAN": 0.4, "HSE06": 0.18, "DD-PBE0": -0.31, "HISS": -0.12, "HSE06, relaxed": 0.17}, "methods_agree_on_that_one's_sign": false, "diffusivity": {"100 °C": {"log10_of_D_in_cm²/s": {"r²SCAN": -14.3, "HSE06": -15.2, "DD-PBE0": -16.0, "HISS": -17.8, "HSE06, relaxed": -15.2}, "range_in_decades": 3.5, "log10_of_D_at_the_edge": {"r²SCAN": -14.3, "HSE06": -15.2, "DD-PBE0": -25.8, "HISS": -22.5, "HSE06, relaxed": -15.2}, "proton's_over_deuteron's_in_r²SCAN": 2.7}, "200 °C": {"log10_of_D_in_cm²/s": {"r²SCAN": -11.6, "HSE06": -12.3, "DD-PBE0": -12.9, "HISS": -14.2, "HSE06, relaxed": -12.3}, "range_in_decades": 2.6, "log10_of_D_at_the_edge": {"r²SCAN": -11.6, "HSE06": -12.3, "DD-PBE0": -20.6, "HISS": -17.9, "HSE06, relaxed": -12.3}, "proton's_over_deuteron's_in_r²SCAN": 2.2}, "300 °C": {"log10_of_D_in_cm²/s": {"r²SCAN": -9.9, "HSE06": -10.4, "DD-PBE0": -10.8, "HISS": -11.8, "HSE06, relaxed": -10.4}, "range_in_decades": 2.0, "log10_of_D_at_the_edge": {"r²SCAN": -9.9, "HSE06": -10.4, "HSE06, relaxed": -10.4}, "proton's_over_deuteron's_in_r²SCAN": 1.9}, "400 °C": {"log10_of_D_in_cm²/s": {"r²SCAN": -8.6, "HSE06": -9.1, "DD-PBE0": -9.4, "HISS": -10.2, "HSE06, relaxed": -9.1}, "range_in_decades": 1.6, "log10_of_D_at_the_edge": {"r²SCAN": -8.6, "HSE06": -9.1, "HISS": -12.7, "HSE06, relaxed": -9.1}, "proton's_over_deuteron's_in_r²SCAN": 1.7}}, "Arrhenius_fit_of_D": {"activation_energy_eV": {"r²SCAN": 0.95, "HSE06": 1.03, "DD-PBE0": 1.1, "HISS": 1.27, "HSE06, relaxed": 1.03}, "log10_of_D0_in_cm²/s": {"r²SCAN": -1.5, "HSE06": -1.4, "DD-PBE0": -1.2, "HISS": -0.7, "HSE06, relaxed": -1.4}}, "notes": ["In the search, the defect was undone at 98 minima of charge +1, and gains of up to 0.15 eV were added back at 50 of all 378.", "Of the minima that held D down, 1 was converged and kept.", "At 1 of the sites and tops that matter the run at the full cutoff failed or moved away, so the search's energy stands in."], "run_times": ["rough r²SCAN relaxations of a search, in our DFT code, 89 runs (156 atoms): 31 to 405 s each on 4 vCPUs (AMD EPYC, Intel Xeon).", "rough r²SCAN searches for saddles, from guesses or nudged elastic bands, with their descents, in our DFT code, 445 runs (157 atoms): 86 to 3,977 s each on 4 vCPUs (AMD EPYC, Intel Xeon).", "rough r²SCAN searches for saddles, from guesses or nudged elastic bands, with their descents, in our DFT code, 19 runs (157 atoms): 146 to 956 s each on 8 vCPUs (AMD EPYC, Intel Xeon).", "rough r²SCAN nudged elastic bands with twice the images, and their saddles and descents, in our DFT code (157 atoms): 236 s on 8 vCPUs (AMD EPYC).", "rough r²SCAN relaxations of a search, in our DFT code, 15 runs (156 atoms): 21 to 86 s each on 8 vCPUs (AMD EPYC, Intel Xeon).", "r²SCAN relaxation and single point, in our DFT code, 5 runs (157 atoms): 180 to 512 s each on 8 vCPUs (AMD EPYC, Intel Xeon).", "single points in HSE06, DD-PBE0, HISS, with the search for lower states, in our DFT code, 21 runs (157 atoms): 36 to 70 s each on one H100.", "HSE06 relaxation and single point, in our DFT code, 5 runs (157 atoms): 19 to 30 s each on one H100.", "the whole cell's rough r²SCAN force constants, by finite differences, in our DFT code, 21 runs (157 atoms): 107 to 168 s each on one H100.", "r²SCAN saddle search and single point, in our DFT code, 16 runs (157 atoms): 220 to 816 s each on 8 vCPUs (AMD EPYC, Intel Xeon).", "HSE06 saddle search and single point, in our DFT code, 16 runs (157 atoms): 26 to 40 s each on one H100.", "the molecule H₂ in each method, in our DFT code (2 atoms): 42 s on one H200."]}